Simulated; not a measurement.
{"formula": "Sr2Pt3AuIn4", "space_group": "P-4m2", "property": "plasma frequency and Fermi velocity", "method": {"name": "r²SCAN", "program": "The DFT code and BoltzTraP2 26.3.1", "known_error": "In our tests on 28 metals, its plasma frequencies missed the measured ones by 13% in the median and were mostly too high, most of all in the magnets Fe and FeSn, at 1.7 and 2.6 times the measured."}, "notes": ["BoltzTraP2 interpolated the bands from 550 irreducible k-points. The sums over the Fermi surface are at 300 K, without spin–orbit coupling. The plasma frequency is Drude's, unscreened. All electrons are taken to have one mean free path λ, which isn't calculated. Correlations that make electrons heavier are left out."], "structure": {"cell": {"a": 4.801, "c": 10.369}, "sites": [["Sr", "2g", 0, 0.5, 0.2387], ["Pt", "1a", 0, 0, 0], ["Pt", "2g", 0, 0.5, 0.6229], ["Au", "1b", 0.5, 0.5, 0], ["In", "1c", 0.5, 0.5, 0.5], ["In", "1d", 0, 0, 0.5], ["In", "2g", 0, 0.5, 0.8761]], "relaxed_in": "r²SCAN", "starting_structure": "a calculated one from the Alexandria database"}, "values": {"plasma_frequency_eV": 4.6, "rms_fermi_velocity_1e5_m_per_s": 6.71, "resistivity_times_mean_free_path_1e-16_ohm_m2": 16.3, "lowest_plasma_frequency_eV": 3.56, "highest_plasma_frequency_eV": 5.04, "resistivity_times_mean_free_path_along_best_axis_1e-16_ohm_m2": 13.4, "resistivity_times_mean_free_path_along_worst_axis_1e-16_ohm_m2": 28.8}, "ground_state": {"method": "r²SCAN", "program": "dft", "energy_above_hull_meV_per_atom": 33, "magnetic_order": "none"}, "notes_on_the_results": {"notes": ["The plasma frequency is 5.04 eV in the ab plane and 3.56 along c, with a root mean square of 4.60. On their own k-mesh, these sums have 0.43 states per eV and atom at the Fermi level.", "The resistivity times λ is 13.4 × 10⁻¹⁶ Ω m² in the ab plane and 28.8 along c, with a harmonic mean of 16.3."]}, "run_times": {"this_property": ["r²SCAN single point with band energies (10 atoms, 192 k-points, bands at 40 k-points): 29 s on 4 vCPUs (AMD EPYC).", "r²SCAN single point with band energies, 6 runs (10 atoms, 192 k-points): from 16 s (bands at 228 k-points) to 44 s (bands at 320 k-points) on 16 vCPUs (AMD EPYC), summing to 3.0 min.", "BoltzTraP2, band interpolation and Boltzmann transport, 4 runs (10 atoms, 8 bands): from 5 s (40 irreducible k-points) to 8 s (550 irreducible k-points) on 4 vCPUs (AMD EPYC), summing to 25 s.", "Together these used 52 vCPU-minutes."]}}